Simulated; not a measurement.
{"guest": "N", "face": "NiAl(110)", "about": "N in place of Ni, from the face inwards. That bears on whether it gathers at the face of a growing film of NiAl, or is buried in it. The face was cut from the crystal with a = 2.88 Å, with Al and Ni outermost.", "method": "Plane-wave PAW DFT in VASP 6.6.1, with its usual datasets at 450 eV. rev-vdW-DF2 made the structures, from the proposals of the learned potential PET-MAD. RPBE, BEEF-vdW and r²SCAN+rVV10 are single points on those, with all lengths scaled to each one's own lattice. The face is an ideal one, in a small cell with no other defect, and energies are electronic unless they say otherwise. The slab is Al36Ni36, 10.3 Å thick with its lowest 24 atoms held, in a cell of 0.70 nm² by 23.7 Å. Its k-mesh is 3×3 for structures and 4×4 shifted for energies, which are extrapolated from a Gaussian smearing of 0.2 eV, and have a dipole correction. The slab's runs have no spin, and each state was tested for a magnet from one start in rev-vdW-DF2. Against rev-vdW-DF2's, lengths are +1.3% in RPBE, +0.7% in BEEF-vdW, -0.7% in r²SCAN+rVV10. The guest is counted from NH3 less 3/2 H2, in the gas, and the atom that it replaces from ferromagnetic solid Ni, which needn't be in equilibrium with this compound.", "search": "One Ni atom was replaced in each of 3 of its planes. At each site, PET-MAD relaxed 32 starts up to 1.5 Å off the site, and DFT the lowest one or two that stayed within 2.4 Å of it and left the other atoms on theirs. Any structure in which whole planes of the film had slid was set aside, even if lower, since these values are for the unfaulted film. The guest may be lower between the atoms, on top of the face, or where a neighbour has filled the site, none of which is sought here, and nor is any barrier.", "known_errors": ["Our check against measurements, mostly quoted ones, had only lone atoms in pure metals, with no halogen and only two on a lattice site. It added the interstitials' zero-point energies. For the deepest H's energy against the enthalpy of solution in the bulk, in 14 cases (H), rev-vdW-DF2 was off by a mean 0.11 eV (24% of their mean size), and by 21% in the changes between them, which met our mark. The first figure is 42% in RPBE, 52% in BEEF-vdW and 23% in r²SCAN+rVV10. For the face's state against the deepest, beside the enthalpy of segregation, in 15 cases (C, S, Si and H), rev-vdW-DF2 was off by a mean 0.29 eV (23% of their mean size), and by 56% in the changes between them, which missed our mark. The first figure is 25% in RPBE, 25% in BEEF-vdW and 30% in r²SCAN+rVV10. Those on a lattice site were off by 0.70 eV (50%) and 0.75 eV (79%), against measurements that we had marked beforehand as weak.", "In random samples, the differences between a case's states and tops moved by a mean 0.01 eV (1% of their mean size) and at most 0.10 eV, in 174 cases, with two more k-points each way in rev-vdW-DF2. Lone atoms' formation energies then moved by a mean 0.01 eV (1% of their mean size) and at most 0.14 eV, in 171 cases. The Bader charges' grid wasn't tested.", "Our DFT code, a second code with its own datasets, differed on the energies between states and tops by a mean 0.02 eV (1% of their mean size) and at most 0.14 eV, in 122 cases, and in r²SCAN+rVV10 by a mean 0.02 eV (1% of their mean size) and at most 0.15 eV, in 122 cases. It didn't repeat the formation energies.", "On lattice sites, a larger slab moved those differences in rev-vdW-DF2 by a mean 0.11 eV (13% of their mean size) and at most 0.53 eV, in 18 cases, and the formation energies by a mean 0.09 eV (5% of their mean size) and at most 0.59 eV, in 20 cases.", "Between the atoms, a larger slab moved those differences in rev-vdW-DF2 by a mean 0.08 eV (4% of their mean size) and at most 0.37 eV, in 9 cases, and the formation energies by a mean 0.05 eV (4% of their mean size) and at most 0.20 eV, in 9 cases.", "With three times the starts, on the same potential, 1 of 119 states and 1 of 15 tops were new or over 0.05 eV lower."], "sites": [{"site_under_the_outermost_atoms_Å": 0.2, "the_guest_lies": "beside or over the vacancy, rather than in it", "formation_energy_eV": {"rev-vdW-DF2": 1.29, "RPBE": 1.82, "BEEF-vdW": 1.57, "r²SCAN+rVV10": 1.42, "range": "0.53 eV, 35% of their mean size", "signs": "agree"}, "energy_over_that_at_4.2_Å_eV": {"rev-vdW-DF2": -0.78, "RPBE": -0.84, "BEEF-vdW": -0.89, "r²SCAN+rVV10": -0.94, "range": "0.16 eV, 19% of their mean size", "signs": "agree"}, "in_rev-vdW-DF2": {"move_off_the_site_Å": 1.36, "height_over_the_clean_face's_outermost_atoms_Å": 0.01, "nearest_neighbours_Å": {"Ni": [1.9], "Al": [1.91, 1.92, 2.01]}, "bader_charge_e": -1.99, "largest_move_of_a_film_atom_Å": 0.36, "it_and_its_neighbours_Å": "N 0.00 0.00 0.01; Ni -0.63 1.79 -0.14; Al -1.82 -0.59 -0.03; Al 1.80 0.66 -0.03; Al -0.02 0.05 -1.99"}}, {"site_under_the_outermost_atoms_Å": 2.1, "the_guest_lies": "beside or over the vacancy, rather than in it", "formation_energy_eV": {"rev-vdW-DF2": 2.07, "RPBE": 2.62, "BEEF-vdW": 2.4, "r²SCAN+rVV10": 2.39, "range": "0.55 eV, 23% of their mean size", "signs": "agree"}, "energy_over_that_at_4.2_Å_eV": {"rev-vdW-DF2": 0.01, "RPBE": -0.04, "BEEF-vdW": -0.06, "r²SCAN+rVV10": 0.03, "range": "0.09 eV, of values near zero", "signs": "too near zero to tell"}, "in_rev-vdW-DF2": {"move_off_the_site_Å": 1.23, "height_over_the_clean_face's_outermost_atoms_Å": -2.14, "nearest_neighbours_Å": {"Ni": [1.95], "Al": [1.95, 1.96, 1.97, 2.0]}, "bader_charge_e": -2.12, "largest_move_of_a_film_atom_Å": 0.29, "it_and_its_neighbours_Å": "N 0.00 0.00 -2.14; Ni 0.65 -1.83 -2.10; Al 0.05 -0.15 -4.08; Al 1.90 0.49 -2.11; Al -1.80 -0.78 -2.12; Al 0.03 -0.11 -0.15"}}, {"site_under_the_outermost_atoms_Å": 4.2, "the_guest_lies": "beside or over the vacancy, rather than in it", "formation_energy_eV": {"rev-vdW-DF2": 2.06, "RPBE": 2.66, "BEEF-vdW": 2.46, "r²SCAN+rVV10": 2.36, "range": "0.60 eV, 25% of their mean size", "signs": "agree"}, "in_rev-vdW-DF2": {"move_off_the_site_Å": 1.3, "height_over_the_clean_face's_outermost_atoms_Å": -3.26, "nearest_neighbours_Å": {"Ni": [1.93], "Al": [1.94, 1.94, 1.95, 1.95]}, "bader_charge_e": -2.18, "largest_move_of_a_film_atom_Å": 0.38, "it_and_its_neighbours_Å": "N 0.00 0.00 -3.26; Ni -1.24 -0.46 -1.85; Al 0.40 1.60 -2.23; Al 1.32 -0.99 -2.23; Al -1.44 0.95 -4.16; Al -0.52 -1.65 -4.16"}}], "doubts": ["Some of these results are doubtful; see the notes after them."], "notes_on_the_results": {"doubts": ["The state at 2.1 Å isn't the lowest that was found. A structure with the guest over 2.4 Å from the site lies 0.42 eV lower, in rev-vdW-DF2 on the structures' mesh, and such structures weren't sought for themselves."]}, "run_times": ["rev-vdW-DF2 single points on a crystal at several volumes in VASP, 2 runs (1 to 2 atoms): 356 to 381 s each on 16 vCPUs (AMD EPYC).", "RPBE single points on a crystal at several volumes in VASP, 2 runs (1 to 2 atoms): 28 to 41 s each on 16 vCPUs (AMD EPYC).", "BEEF-vdW single points on a crystal at several volumes in VASP, 2 runs (1 to 2 atoms): 380 to 385 s each on 16 vCPUs (AMD EPYC).", "r²SCAN+rVV10 single points on a crystal at several volumes in VASP, 2 runs (1 to 2 atoms): 86 to 106 s each on 16 vCPUs (AMD EPYC).", "a search with the learned potential PET-MAD, 4 runs (72 atoms): 39 to 69 s each on 16 vCPUs (AMD EPYC).", "rev-vdW-DF2 relaxation of a slab in VASP, with the learned potential PET-MAD choosing the steps, 9 runs (72 atoms): 606 to 975 s each on 16 vCPUs (AMD EPYC, Intel Xeon).", "rev-vdW-DF2 single point on a slab in VASP, with Bader's charges by critic2, 6 runs (72 atoms): 423 to 618 s each on 16 vCPUs (AMD EPYC, Intel Xeon).", "RPBE, BEEF-vdW and r²SCAN+rVV10 single points on a slab in VASP, 4 runs (72 atoms): 2,386 to 5,138 s each on 16 vCPUs (AMD EPYC, Intel Xeon).", "rev-vdW-DF2 test for spin in VASP, 4 runs (72 atoms): 1,270 to 1,881 s each on 16 vCPUs (AMD EPYC, Intel Xeon).", "rev-vdW-DF2 relaxation of a molecule, and its single points in four functionals, in VASP, 2 runs (2 to 4 atoms): 132 to 197 s each on 16 vCPUs (AMD EPYC, Intel Xeon)."]}